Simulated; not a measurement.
{"formula": "C10H17NO3", "space_group": "P2_1", "property": "orbital make-up of the electronic states", "method": {"name": "r²SCAN+rVV10, with Löwdin's projections of the states", "program": "our DFT code", "known_error": "In our tests on 61 crystals, our DFT code and VASP agreed within 0.05 eV on a centre and 1 point on a share nine times in ten, but another choice of orbitals often changes a share by 10 to 60% of itself, and typically moves a centre by 0.1 eV, or by 0.3 for an early metal's d and 0.7 for a metal's p."}, "notes": ["Our DFT code projects the states on free atoms' orbitals, made orthogonal by Löwdin's method, and our own script averages over energy, so counts and shares are approximate.", "A shell's centre is the mean energy of the middle 80% of its filled states, over all its element's atoms, and its marks are the means around their 10% and 90% points. Its count includes its share of the bonds, so a formally empty shell has one too.", "What a shell has below the lowest energy that is counted, as in the 2s bands of N, O and F, is left out, so its count can be short.", "Energies are from the valence-band top, and states are counted down to −12 eV. A shell may have gaps between its marks, so its centre is a mean and needn't be a level. Weight in a distant band can pull a mark far out, and the centre too.", "The shares of the highest filled and the lowest empty state are means over any states that are degenerate with them. Those within 0.3 eV can differ, since a flatter band nearby can outweigh that state.", "The remaining notes are on the crystal's structure and ground state.", "In a crystal of molecules, the gap in r²SCAN+rVV10 was typically 35 to 45% narrower than by G₀W₀ in our tests."], "caution": "Some of these results are doubtful; see the notes after them.", "structure": {"cell": {"a": 5.653, "b": 7.84, "c": 11.24, "beta": 100.7}, "sites": [["C", "2a", 0.0257, 0, 0.3869], ["C", "2a", 0.1049, 0.3208, 0.0233], ["C", "2a", 0.1804, 0.4899, 0.2153], ["C", "2a", 0.1987, 0.5421, 0.5613], ["C", "2a", 0.2657, 0.3646, 0.5224], ["C", "2a", 0.2699, 0.2919, 0.6485], ["C", "2a", 0.2947, 0.3846, 0.1276], ["C", "2a", 0.4365, 0.7286, 0.7135], ["C", "2a", 0.4547, 0.4071, 0.7274], ["C", "2a", 0.4904, 0.4819, 0.0799], ["H", "2a", 0.0291, 0.7444, 0.9421], ["H", "2a", 0.0137, 0.4282, 0.9724], ["H", "2a", 0.0602, 0.0927, 0.3194], ["H", "2a", 0.0382, 0.4185, 0.2469], ["H", "2a", 0.0996, 0.6043, 0.1695], ["H", "2a", 0.1247, 0.3105, 0.4538], ["H", "2a", 0.1857, 0.9862, 0.4579], ["H", "2a", 0.1807, 0.6445, 0.495], ["H", "2a", 0.1871, 0.2425, 0.9618], ["H", "2a", 0.3131, 0.5302, 0.293], ["H", "2a", 0.2965, 0.1554, 0.6624], ["H", "2a", 0.3594, 0.8683, 0.2727], ["H", "2a", 0.3754, 0.0327, 0.8467], ["H", "2a", 0.4087, 0.5872, 0.023], ["H", "2a", 0.4244, 0.4128, 0.8204], ["H", "2a", 0.439, 0.3615, 0.4933], ["H", "2a", 0.4195, 0.8993, 0.9759], ["O", "2a", 0.0343, 0.3365, 0.6718], ["O", "2a", 0.333, 0.8573, 0.6685], ["O", "2a", 0.3925, 0.2239, 0.1855], ["N", "2a", 0.3954, 0.5717, 0.6646]], "relaxed_in": "r²SCAN+rVV10", "starting_structure": "a measured one from the Crystallography Open Database"}, "values": {"filled_shells": {"C 2p": {"electrons_per_atom": 2.7, "centre_eV": -4.79, "lower_mark_eV": -8.3, "upper_mark_eV": -2.5}, "H 1s": {"electrons_per_atom": 0.7, "centre_eV": -4.86, "lower_mark_eV": -8.8, "upper_mark_eV": -2.7}, "O 2p": {"electrons_per_atom": 4.5, "centre_eV": -3.49, "lower_mark_eV": -7.9, "upper_mark_eV": -0.6}, "N 2p": {"electrons_per_atom": 3.4, "centre_eV": -4.39, "lower_mark_eV": -9.9, "upper_mark_eV": -0.1}}, "shares_within_0.3_eV_of_the_valence_band_top_percent": {"N 2p": 35, "O 2p": 34, "C 2p": 17, "H 1s": 12, "the rest": 3}, "shares_within_0.3_eV_of_the_conduction_band_bottom_percent": {"H 1s": 36, "C 2p": 21, "O 2p": 6, "N 2p": 2, "the rest": 36}, "shares_of_the_highest_filled_state_percent": {"N 2p": 39, "O 2p": 29, "C 2p": 18, "H 1s": 11, "the rest": 3}, "shares_of_the_lowest_empty_state_percent": {"H 1s": 42, "C 2p": 14, "O 2p": 2, "N 2p": 1, "the rest": 41}}, "ground_state": {"method": "r²SCAN+rVV10", "program": "our DFT code", "energy_above_hull_meV_per_atom": 148, "magnetic_order": "none"}, "notes_on_the_results": {"notes": ["The rest of the states lies in shells that aren't named, such as most elements' outer s, or in no orbital, as between the atoms. At the lowest empty state it is so large that the named shells are a poor description.", "The remaining notes are on the crystal's structure and ground state.", "Its volume ends 6% smaller than in the measured structure from which it began. The calculation leaves out thermal and zero-point expansion."]}, "run_times": {"this_property": ["Our DFT code, r²SCAN+rVV10 single point with density of states (62 atoms, 60 k-points, 350-point k-mesh for the density of states): 2.5 min on 16 vCPUs (AMD EPYC)."]}}